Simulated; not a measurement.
{"formula": "TiVGaC", "space_group": "P-3m1", "property": "relaxed structure and formation energy", "method": {"name": "r²SCAN", "program": "dft", "known_error": "On alloys and other crystals with few anions or none in our tests, it missed measured formation enthalpies by 0.05 eV per atom and volumes by 1.5% on average. Its competing phases and elements may have used any of our builds. Put on one zero, their energies agreed within 0.13 meV per atom in nine of ten, but about one magnetic run in fifty ended in another state."}, "notes": ["A learned potential took the relaxation's first steps, and DFT finished it. No distortion of lower symmetry was looked for, except any that an order of spins or orbitals brings, so the crystal may be unstable against one.", "The hull is built from a list of measured and predicted phases of these elements, in the same method. Most of those were relaxed by a learned potential and then loosely by DFT, which in a few left the potential's cell as it was.", "In our tests the cohesive energies of 22 transition metals missed by 0.4 eV per atom on average, and a compound carries its elements' errors in proportion.", "The states at the Fermi level are averaged over about 0.1 eV.", "A label such as C1 counts that element's sites, in the structure's order.", "The formation energy is relative to ω-Ti (lower in r²SCAN than its usual form), bcc V, α-Ga and graphite.", "Our list of phases has no other structure of this formula, so none was compared."], "values": {"formation_energy_eV_per_atom": -0.71, "energy_above_hull_meV_per_atom": 9, "cohesive_energy_eV_per_atom": 5.66, "band_gap_eV": 0.0, "states_at_fermi_level_per_eV_per_atom": 0.34, "unenhanced_sommerfeld_coefficient_mJ_per_K2_per_mol_of_atoms": 0.8, "density_g_per_cm3": 5.92, "volume_Å3_per_atom": 12.67, "magnetic_order": "none", "dimensions_of_bonding": 3, "is_polar": false, "nearest_neighbours_Å": {"V–C": 2.03, "Ti–C": 2.08, "V–Ga": 2.72}, "neighbours": {"Ti": "3 C at 2.08 Å, 3 Ga at 2.80 Å and 9 Ti (3 at 2.90 and 6 at 2.99 Å)", "V": "3 C at 2.03 Å, 3 Ga at 2.72 Å and 9 V (3 at 2.75 and 6 at 2.99 Å)", "Ga": "3 V at 2.72 Å, 3 Ti at 2.80 Å and 6 Ga at 2.99 Å [anticuboctahedron]", "C1": "6 Ti at 2.08 Å [CTi₆ octahedron]", "C2": "6 V at 2.03 Å [CV₆ octahedron, angles 85 to 95°]"}, "lowest_mixture_of_other_formulas": [{"formula": "Ti2GaC", "space_group": "P6_3/mmc", "share_of_atoms": 0.5, "formation_energy_eV_per_atom": -0.852, "structure_is_from": "the Materials Project"}, {"formula": "V2GaC", "space_group": "P6_3/mmc", "share_of_atoms": 0.5, "formation_energy_eV_per_atom": -0.586, "structure_is_from": "the Materials Project"}], "energy_above_that_mixture_meV_per_atom": 9}, "structure": {"cell": {"a": 2.993, "c": 13.063}, "sites": [["Ti", "2d", "1/3", "2/3", 0.0892], ["V", "2d", "1/3", "2/3", 0.4182], ["Ga", "2d", "1/3", "2/3", 0.7424], ["C", "1a", 0, 0, 0], ["C", "1b", 0, 0, 0.5]], "relaxed_in": "r²SCAN", "before_relaxation": {"source": "a calculated one, made by putting other elements into a structure from the Materials Project or the Crystallography Open Database and relaxing it with the learned potential PET-OMat", "space_group": "P-3m1", "cell": {"a": 3.021, "c": 13.076}, "sites": [["Ti", "2d", "1/3", "2/3", 0.0888], ["V", "2d", "1/3", "2/3", 0.4183], ["Ga", "2d", "1/3", "2/3", 0.7414], ["C", "1a", 0, 0, 0], ["C", "1b", 0, 0, 0.5]]}}, "notes_on_the_results": {"notes": ["Through its 3 C, Ti shares edges with 3 Ti, and corners with 9 Ti (Ti–C–Ti 92 to 180°). Through its 3 C, V shares edges with 3 V, and corners with 9 V (V–C–V 95 to 180°). That count leaves out Ga.", "No lower state came from starting with parallel or opposed spins."]}, "run_times": {"relaxation_and_ground_state": ["r²SCAN single point, 10 runs: from 6 s (8 atoms, 972 k-points) to 94 s (16 atoms, 288 k-points, spin-polarised, light settings) on 4 vCPUs, summing to 3.1 min.", "r²SCAN single point, 2 runs (spin-polarised, light settings): 5 s (8 atoms, 432 k-points) and 22 s (16 atoms, 288 k-points) on 16 vCPUs (AMD EPYC).", "r²SCAN relaxation (8 atoms, 432 k-points, 7 steps): 9 s on 4 vCPUs (AMD EPYC 9R45).", "r²SCAN single point with band energies (8 atoms, 441 k-points, bands at 259 k-points): 12 s on 4 vCPUs (Intel Xeon 6975P-C).", "Together these used 21 vCPU-minutes."]}}